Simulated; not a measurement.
{"formula": "Na2TiOS2", "space_group": "P2_1/c", "property": "large polarons", "method": {"name": "r²SCAN, by Fröhlich's model and Feynman's solution of it, from the band masses, the Born charges and the vibrations at Γ", "program": "dft", "known_error": "In our tests on six simple semiconductors and halides, the electrons' coupling lay within 20% of the value that follows from measurements in five (listed by Devreese, arXiv:cond-mat/0004497) and was half of it in CuCl (whose measured phonon we took from memory), and holes, edges of d or f bands and compounds of Pb, Bi or Po weren't tested."}, "notes": ["Masses are in electron masses, at the polar phonons' energy from each band edge, and α is the Fröhlich coupling. The model leaves out short-range forces, which can trap a carrier whatever its α.", "Here k is in the reciprocal vectors of the cell that is given.", "The remaining notes are on the crystal's structure and ground state.", "The gap in r²SCAN is typically 20 to 30% too narrow, by our tests."], "structure": {"cell": {"a": 6.862, "b": 13.588, "c": 5.739, "beta": 113.26}, "sites": [["Na", "4e", 0.1041, 0.1384, 0.0448], ["Na", "4e", 0.2866, 0.5573, 0.1483], ["Ti", "4e", 0.4776, 0.1835, 0.6592], ["O", "4e", 0.4819, 0.7074, 0.1366], ["S", "4e", 0.1372, 0.1434, 0.5574], ["S", "4e", 0.3088, 0.5583, 0.6486]], "relaxed_in": "r²SCAN", "starting_structure": "a calculated one from the Materials Project"}, "values": {"electron_frohlich_coupling": null, "electron_polaron_binding_meV": null, "electron_polaron_mass_m_e": null, "hole_frohlich_coupling": null, "hole_polaron_binding_meV": null, "hole_polaron_mass_m_e": null, "mean_longitudinal_polar_phonon_meV": 44}, "ground_state": {"method": "r²SCAN", "program": "dft", "energy_above_hull_meV_per_atom": 0, "magnetic_order": "none"}, "notes_on_the_results": {"notes": ["ε∞ is 3.89 and ε₀ is 7.84, and 1/ε∞ − 1/ε₀, as a mean over directions, is 0.130. The longitudinal polar modes that screen most lie between 19 and 97 meV. One mean stands for them only roughly.", "Electrons, at a point near k = (0.11, 0, 0.05): the conductivity mass is 4.4, and α uses ⟨√m⟩² = 7.9. Summed over the polar modes, α is 6.77, and with a mean phonon of 43 meV the length √(ħ/2mω) is 3.3 Å. The polaron is bound by 335 meV, and its mass is 130. With the band's anisotropy, the coupling is taken to add to the polaron's mass as α = 7.88 would in a round band. By direction and band, the masses run from about 2.8 to 22 or more, so one mass stands for them only roughly. The polaron's binding and mass are unsure, since so strongly coupled a carrier may well trap itself and hop, which a large polaron's model doesn't describe. None of these numbers for the electrons counts as a value, since in r²SCAN another valley at a point near k = (0.5, 0.35, 0), or a flat stretch of the band, lies within 0.05 eV of their edge, and the model leaves that out.", "Holes, at the zone-boundary point k = (0.5, 0, 0): the conductivity mass is 2.6, and α uses ⟨√m⟩² = 2.6. Summed over the polar modes, α is 3.88, and with a mean phonon of 44 meV the length √(ħ/2mω) is 5.7 Å. The polaron is bound by 181 meV, and its mass is 6.5. So heavy a carrier, with so short a length, may really be a small polaron, which this model doesn't describe. None of these numbers for the holes counts as a value, since in r²SCAN another valley at a point near k = (0.37, 0, −0.52), or a flat stretch of the band, lies within 0.05 eV of their edge, and the model leaves that out."]}, "run_times": {"this_property": ["r²SCAN DFPT Γ-point phonons, permittivity and Born charges with their ground state (24 atoms, 40 k-points, further k-points of its own for the field's response): 2.3 min on 16 vCPUs (Intel Xeon).", "r²SCAN single point with band energies, 7 runs (24 atoms, 24 k-points): from 5 s (bands at 12 k-points) to 46 s (bands at 197 k-points) on 16 vCPUs, summing to 1.7 min.", "r²SCAN single point with band energies (24 atoms, 24 k-points, bands at 1 k-point): 21 s on 4 vCPUs (Intel Xeon).", "Together these used 66 vCPU-minutes."]}}